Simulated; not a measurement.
{"formula": "YTa2Ga2", "space_group": "I4/mmm", "property": "Bader charges", "method": {"name": "r²SCAN, with Bader's analysis of the density", "program": "our DFT code", "known_error": "In our tests on over 100 crystals, our DFT code's and VASP's mean charges of an element differed by 0.01 e in the median, and by about 0.3 e at most, in perchlorates, where our DFT code's match a calculation with all the electrons."}, "notes": ["A Bader charge is not an oxidation state: in a salt it's usually smaller, and in an alloy it also counts how the atoms share the space.", "Our own script averages the atoms' charges, and gives any maximum of the density on a bond between two like atoms of a non-metal or metalloid to those atoms.", "Electrons between the atoms, as in an electride, count as an atom's unless the density has a maximum there.", "The values leave out spin–orbit coupling."], "structure": {"cell": {"a": 4.01, "c": 12.187}, "sites": [["Y", "2a", 0, 0, 0], ["Ta", "4d", 0, 0.5, 0.25], ["Ga", "4e", 0, 0, 0.3998]], "relaxed_in": "r²SCAN", "starting_structure": "a calculated one from the Alexandria database"}, "values": {"mean_charges_e": {"Y": 1.67, "Ta": 0.29, "Ga": -1.13}, "mean_basin_volumes_Å3": {"Y": 15.9, "Ta": 19.6, "Ga": 21.4}}, "ground_state": {"method": "r²SCAN", "program": "our DFT code", "energy_above_hull_meV_per_atom": 106, "magnetic_order": "none"}, "run_times": {"this_property": ["Our DFT code, r²SCAN single point with Bader charges (5 atoms, 864 k-points): 28 s on 4 vCPUs (Intel Xeon)."]}}